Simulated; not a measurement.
{"material": "amorphous SiO₂/largely crystalline HfO₂ with an oxide layer of 50% Tc and 50% Y, at 3.6×10¹⁴ cations/cm²", "family": "thinner and thicker dipole layers between amorphous silica and largely crystalline hafnia", "design": {"dopant": "Tc", "codopant": "Y", "share": 50, "cations": 4}, "added_cations_1e14_per_cm2": {"Tc": 1.81, "Y": 1.81}, "method": "Learned potentials made this structure. NEP89 quenched the two films, and PET-MAD relaxed them, and then, with every mass set to 25 u, melted the middle of the stack at 5000 K, held it at 3200 K for 4.5 ps, cooled it to 1400 K in 9 ps and then to 100 K, and relaxed it. r²SCAN at 500 eV (PAW, Γ point, dipole correction) then relaxed it for up to 12 steps, towards 0.12 eV/Å. Atoms tagged 0 stayed where the potentials put them, and those tagged 2 moved as one body. The undoped stacks' and crystalline oxides' values were calculated beforehand in the DFT code, with the same PAW files. A threshold shift is the vacuum step of a blank, which is the same stack with a layer of HfO₂, less this stack's. In trials with Tc alone, at eight cations a cell, no chain of bonds joined the silica to the hafnia in 8 of 11 cells. The shift of such a cell is that of two separate faces with the oxide between them, and not of a bonded gate stack. The blank's layer has as many cations as this one. What HSE06 adds to the blank is taken from a blank with eight. No cell was tested for whether bonds still join the silica to the hafnia.", "check_against_measurements": "At this dose the method failed its check. With La, Al and Y, mean shifts from the blank were 0.165 V off, where predicting no shift gives 0.166, though the three came out in the measured order. From the stack with no layer, which wasn't the check's zero, they were 0.05 V off. The measured values were interpolated or scaled from other doses, and the other elements and quantities are unchecked at this one. No measured shift was compared for Tc. Measured with Y alone, in other stacks: −0.14 V for 0.1 nm of its oxide, and −0.22 V for 0.7 nm (Zheng et al., IEEE Transactions on Electron Devices, 2022).", "limits": "There is no silicon channel, gate metal or fixed charge, and the layer was put at the interface by hand. The potentials have no explicit long-range electrostatics. PET-MAD's energies favour large dipoles more than r²SCAN's do, so it probably exaggerates differences between layers. The slab's free faces can set its gap. The melt's height is fixed by an assumed volume for each oxide, which the added thickness mostly repeats.", "note": "This is one small glass. Its step scatters from glass to glass by 0.6 to 1.2 V, depending on the layer, so only the mean of many is a prediction. A state's shares are as the DFT code divides it among the atoms, and another division would give other shares.", "zero_of_the_shifts": "The blank only adds HfO₂ to HfO₂, which should shift nothing, yet its vacuum step lies 0.21 ± 0.05 V from that of the stack with no layer, for an unknown cause. So the zero of these shifts is unsure by about that much, and those from the blank were mostly more negative than the measured ones.", "threshold_shift_of_all_cells_V": {"mean": -0.266, "standard_error": 0.083, "cells": 114, "mean_from_the_stack_with_no_layer": -0.044}, "r2SCAN": {"vacuum_step_hafnia_less_silica_eV": -1.2, "slab_gap_eV": 2.29, "highest_filled_state_shares": {"Si": 0.03, "O": 0.94, "Hf": 0.02, "Tc": 0.0, "Y": 0.01}, "lowest_empty_state_shares": {"Si": 0.0, "O": 0.5, "Hf": 0.01, "Tc": 0.48, "Y": 0.01}, "threshold_shift_V": -0.378, "largest_force_left_eV_per_angstrom": 0.072, "dopants": {"Tc": {"effective_coordination_number": 3.91, "oxygen_bond_angstrom": 1.727, "share_of_its_oxygens_on_Si": 0.0, "share_of_its_oxygens_on_Hf": 0.38}, "Y": {"effective_coordination_number": 4.64, "oxygen_bond_angstrom": 2.233, "share_of_its_oxygens_on_Si": 0.6, "share_of_its_oxygens_on_Hf": 0.6}}, "Si_O_Si_bridges": 44, "oxygens_on_one_Si": 8, "O_O_bonds": 0}, "structure_from_the_learned_potentials": {"cell_angstrom": [10.5, 10.5, 29.0], "elements": "Si O O O O Si O Si O O O O O O O O Si O O O O Si Si O Si Si Si Si O O O O O O O O O Si O O O Si Si O O O Si O Si Si Si Si O O Si O O O O O O O Si Si O O Si Si O Si O O O O O O O Hf O O O O O O Hf Hf Hf Hf Hf Hf Hf O O Hf Hf Hf Hf Hf Hf Hf Hf Hf Hf O O O O O Hf O O O Hf O O Hf O O O O O O O O O O O O O Hf O O Hf O O O O O Hf O O O O O Tc Tc O O O O O O Y O O O O Y", "tags": "00000110011001011111111110001000100000011011111001110100100101001111111022111212111212111222212111111221221221112122111222122212221122221112211211111111111111", "positions_angstrom": [[9.438, 1.567, 7.597], [3.667, 6.087, 7.757], [10.252, 8.343, 5.977], [7.912, 2.169, 7.75], [0.241, 3.894, 8.878], [4.345, 0.752, 14.188], [8.88, 3.793, 13.779], [0.986, 3.529, 7.505], [6.335, 0.138, 7.512], [9.004, 8.711, 12.618], [5.732, 0.719, 13.329], [3.45, 8.221, 9.28], [4.907, 9.695, 5.62], [1.694, 1.974, 10.948], [9.073, 8.654, 8.476], [2.872, 6.537, 12.477], [1.787, 5.421, 12.164], [6.453, 4.445, 10.289], [1.222, 5.572, 10.616], [6.398, 7.996, 13.01], [7.173, 6.312, 8.339], [7.914, 7.744, 13.46], [8.23, 3.892, 15.29], [9.472, 0.343, 17.553], [10.324, 5.07, 9.955], [6.342, 1.71, 7.867], [2.511, 9.424, 8.69], [1.383, 8.343, 6.18], [0.348, 10.186, 14.857], [2.467, 2.821, 7.628], [5.47, 8.047, 7.56], [5.261, 2.635, 7.051], [8.391, 6.23, 13.129], [9.355, 0.16, 6.817], [1.267, 4.969, 6.831], [10.402, 2.577, 6.741], [9.43, 6.233, 9.217], [3.481, 10.419, 6.032], [10.253, 1.352, 8.991], [1.734, 10.224, 9.812], [5.062, 6.504, 9.894], [2.72, 5.62, 6.51], [6.564, 5.979, 9.853], [9.393, 4.546, 11.216], [5.971, 1.957, 9.419], [0.428, 5.476, 13.09], [2.913, 2.497, 11.929], [7.583, 8.795, 6.232], [6.082, 9.27, 6.696], [5.84, 2.982, 10.65], [6.998, 1.072, 12.459], [8.317, 7.306, 9.065], [2.229, 6.995, 5.746], [10.238, 0.244, 11.383], [9.071, 9.065, 6.888], [2.196, 9.582, 5.462], [8.4, 0.73, 13.349], [1.453, 8.596, 7.786], [3.56, 4.339, 5.844], [4.374, 1.68, 15.51], [3.37, 10.364, 7.672], [7.506, 7.199, 10.506], [4.518, 7.212, 8.569], [3.714, 2.834, 6.531], [8.242, 8.173, 15.045], [2.406, 3.927, 12.451], [8.911, 10.197, 12.066], [9.398, 5.005, 12.81], [4.297, 2.846, 11.119], [0.707, 0.892, 10.248], [6.828, 2.539, 11.861], [3.457, 1.497, 5.601], [0.185, 9.853, 21.512], [3.689, 2.079, 21.72], [4.607, 10.098, 17.839], [3.248, 1.371, 13.095], [8.574, 2.478, 16.1], [7.188, 0.607, 23.101], [2.29, 5.808, 19.331], [7.183, 9.853, 21.514], [8.927, 5.206, 15.964], [3.877, 4.304, 17.313], [2.359, 8.636, 19.762], [5.435, 7.014, 23.532], [6.838, 4.592, 19.326], [3.687, 0.606, 23.099], [8.633, 6.833, 16.997], [5.329, 1.531, 17.272], [3.622, 3.927, 19.326], [1.936, 8.444, 21.996], [8.936, 3.198, 22.016], [8.934, 4.572, 23.485], [1.937, 1.757, 23.536], [7.086, 9.455, 19.33], [5.436, 8.444, 21.996], [10.312, 10.319, 19.387], [8.413, 2.064, 18.225], [5.457, 8.873, 16.415], [5.393, 5.398, 16.318], [3.766, 7.19, 19.259], [3.321, 10.497, 19.446], [7.185, 5.864, 23.111], [3.685, 5.864, 23.11], [6.855, 0.802, 18.666], [8.935, 7.013, 23.531], [5.434, 9.818, 23.463], [9.136, 1.196, 19.927], [1.934, 4.572, 23.485], [5.437, 3.196, 22.017], [10.396, 8.183, 16.718], [5.628, 7.125, 15.347], [2.069, 9.878, 17.053], [0.185, 5.863, 23.109], [5.353, 8.563, 19.911], [3.684, 4.604, 21.531], [0.187, 0.607, 23.099], [5.038, 5.632, 19.465], [3.888, 1.877, 18.663], [6.961, 5.839, 17.69], [0.185, 4.605, 21.53], [5.436, 4.572, 23.485], [7.186, 4.606, 21.53], [1.563, 0.686, 19.431], [0.186, 2.082, 21.721], [8.939, 9.816, 23.464], [1.935, 7.013, 23.53], [1.831, 3.35, 19.992], [3.686, 7.327, 21.715], [0.185, 7.327, 21.713], [8.936, 8.443, 21.997], [6.628, 3.151, 17.837], [8.834, 3.755, 19.413], [1.938, 3.196, 22.016], [8.937, 1.756, 23.538], [7.186, 7.327, 21.714], [7.188, 2.082, 21.722], [6.493, 0.147, 16.093], [4.262, 7.44, 17.408], [0.483, 4.868, 19.285], [5.439, 1.756, 23.539], [1.937, 9.819, 23.465], [3.642, 5.358, 15.157], [8.92, 8.791, 19.83], [3.681, 9.852, 21.512], [1.156, 9.057, 15.882], [2.191, 4.578, 16.034], [7.206, 8.478, 17.563], [7.513, 0.045, 11.274], [2.148, 8.044, 14.955], [6.614, 4.224, 15.28], [5.464, 3.284, 20.02], [4.253, 9.649, 14.664], [4.357, 7.558, 13.583], [1.781, 3.302, 15.059], [1.276, 4.082, 17.591], [1.127, 5.829, 15.713], [9.758, 6.231, 18.511], [8.571, 10.486, 15.549]]}, "structure_after_r2SCAN": {"cell_angstrom": [10.5, 10.5, 29.0], "elements": "Si O O O O Si O Si O O O O O O O O Si O O O O Si Si O Si Si Si Si O O O O O O O O O Si O O O Si Si O O O Si O Si Si Si Si O O Si O O O O O O O Si Si O O Si Si O Si O O O O O O O Hf O O O O O O Hf Hf Hf Hf Hf Hf Hf O O Hf Hf Hf Hf Hf Hf Hf Hf Hf Hf O O O O O Hf O O O Hf O O Hf O O O O O O O O O O O O O Hf O O Hf O O O O O Hf O O O O O Tc Tc O O O O O O Y O O O O Y", "tags": "00000110011001011111111110001000100000011011111001110100100101001111111022111212111212111222212111111221221221112122111222122212221122221112211211111111111111", "positions_angstrom": [[9.438, 1.567, 7.597], [3.667, 6.087, 7.757], [10.252, 8.343, 5.977], [7.912, 2.169, 7.75], [0.241, 3.894, 8.878], [4.299, 0.87, 14.027], [8.824, 3.877, 13.688], [0.986, 3.529, 7.505], [6.335, 0.138, 7.512], [9.012, 8.772, 12.507], [5.649, 0.706, 13.113], [3.45, 8.221, 9.28], [4.907, 9.695, 5.62], [1.707, 2.067, 10.818], [9.073, 8.654, 8.476], [2.857, 6.621, 12.368], [1.76, 5.511, 12.094], [6.494, 4.451, 10.18], [1.22, 5.631, 10.543], [6.393, 8.134, 12.816], [7.19, 6.336, 8.289], [7.884, 7.823, 13.308], [8.115, 4.001, 15.166], [9.365, 0.476, 17.411], [10.33, 5.078, 9.928], [6.342, 1.71, 7.867], [2.511, 9.424, 8.69], [1.383, 8.343, 6.18], [0.183, 10.316, 14.641], [2.467, 2.821, 7.628], [5.47, 8.047, 7.56], [5.261, 2.635, 7.051], [8.349, 6.301, 13.007], [9.355, 0.16, 6.817], [1.267, 4.969, 6.831], [10.402, 2.577, 6.741], [9.43, 6.233, 9.217], [3.481, 10.419, 6.032], [10.253, 1.352, 8.991], [1.743, 10.232, 9.818], [5.073, 6.504, 9.887], [2.72, 5.62, 6.51], [6.577, 5.996, 9.797], [9.401, 4.547, 11.174], [5.942, 1.943, 9.413], [0.395, 5.585, 13.01], [2.887, 2.615, 11.818], [7.583, 8.795, 6.232], [6.082, 9.27, 6.696], [5.824, 3.033, 10.591], [6.964, 1.102, 12.335], [8.329, 7.304, 9.042], [2.229, 6.995, 5.746], [10.276, 0.336, 11.397], [9.071, 9.065, 6.888], [2.196, 9.582, 5.462], [8.329, 0.771, 13.268], [1.453, 8.596, 7.786], [3.56, 4.339, 5.844], [4.357, 1.858, 15.3], [3.37, 10.364, 7.672], [7.504, 7.212, 10.464], [4.518, 7.212, 8.569], [3.714, 2.834, 6.531], [8.137, 8.236, 14.902], [2.353, 4.012, 12.38], [8.919, 10.274, 12.001], [9.374, 5.077, 12.736], [4.276, 2.993, 11.035], [0.73, 0.927, 10.226], [6.795, 2.598, 11.815], [3.457, 1.497, 5.601], [0.067, 10.057, 21.331], [3.571, 2.283, 21.54], [4.461, 10.262, 17.645], [3.198, 1.462, 12.946], [8.43, 2.579, 15.968], [7.07, 0.811, 22.92], [2.155, 5.996, 19.139], [7.066, 10.057, 21.333], [8.828, 5.296, 15.856], [3.735, 4.492, 17.163], [2.244, 8.833, 19.576], [5.318, 7.218, 23.351], [6.72, 4.771, 19.138], [3.569, 0.809, 22.919], [8.513, 6.964, 16.808], [5.238, 1.676, 17.096], [3.506, 4.098, 19.157], [1.818, 8.648, 21.816], [8.818, 3.401, 21.836], [8.816, 4.775, 23.305], [1.819, 1.961, 23.355], [6.989, 9.606, 19.152], [5.318, 8.648, 21.816], [10.224, 10.473, 19.22], [8.305, 2.217, 18.083], [5.312, 9.002, 16.251], [5.243, 5.553, 16.11], [3.64, 7.356, 19.088], [3.214, 10.698, 19.266], [7.067, 6.068, 22.93], [3.567, 6.068, 22.93], [6.745, 0.941, 18.475], [8.817, 7.217, 23.351], [5.316, 10.022, 23.283], [9.04, 1.345, 19.764], [1.816, 4.775, 23.304], [5.319, 3.4, 21.836], [10.287, 8.316, 16.502], [5.425, 7.272, 15.116], [1.962, 10.002, 16.774], [0.068, 6.067, 22.929], [5.236, 8.752, 19.725], [3.566, 4.808, 21.35], [0.069, 0.811, 22.919], [4.928, 5.822, 19.3], [3.803, 2.056, 18.483], [6.809, 5.997, 17.479], [0.067, 4.809, 21.349], [5.318, 4.776, 23.304], [7.068, 4.81, 21.35], [1.458, 0.875, 19.202], [0.068, 2.286, 21.54], [8.821, 10.02, 23.284], [1.817, 7.217, 23.349], [1.722, 3.53, 19.82], [3.568, 7.531, 21.534], [0.067, 7.531, 21.532], [8.818, 8.647, 21.816], [6.524, 3.304, 17.677], [8.716, 3.914, 19.268], [1.82, 3.4, 21.836], [8.819, 1.96, 23.358], [7.068, 7.531, 21.533], [7.07, 2.286, 21.541], [6.367, 0.262, 15.915], [4.142, 7.56, 17.228], [0.359, 5.038, 19.109], [5.321, 1.96, 23.358], [1.819, 10.022, 23.284], [3.514, 5.33, 14.946], [8.811, 8.954, 19.664], [3.563, 10.056, 21.331], [1.031, 9.18, 15.627], [2.062, 4.68, 15.88], [7.094, 8.635, 17.384], [7.555, 0.123, 11.146], [2.009, 8.193, 14.66], [6.509, 4.368, 15.115], [5.352, 3.471, 19.841], [4.142, 9.793, 14.527], [4.326, 7.812, 13.298], [1.579, 3.393, 14.938], [1.132, 4.199, 17.439], [1.053, 5.979, 15.594], [9.625, 6.403, 18.342], [8.449, 10.564, 15.467]]}, "run_times": ["melt and quench of 2 cells with the learned potential PET-MAD, 64 runs (158 atoms): 2,080 to 5,128 s each on 4 vCPUs (AMD EPYC, Intel Xeon).", "r²SCAN relaxation, 128 runs (158 atoms): 125 to 677 s each on 16 vCPUs (AMD EPYC, Intel Xeon).", "HSE06 single point, 3 runs (158 atoms): 720 to 1,061 s each on 16 vCPUs (AMD EPYC)."]}